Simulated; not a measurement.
{"property": "core-level binding energies and their shifts (XPS)", "surface": "amorphous SiO₂ with 4.1 OH per nm²", "species": "What this step leaves on the surface.", "step": "Later ligand exchange, on amorphous SiO₂ with 4.1 OH per nm²: first VO(OiPr)₃ binds at O–H and loses OiPr as iPrOH; and in this step the grafted group loses OiPr as iPrOH to another O–H", "equation": "O–H* + O–VO(OiPr)₂* → (O)₂VO(OiPr)* + iPrOH", "notation": "A star marks what is bound to the surface. The atoms before a grafted atom count the surface's hydrogens that its ligands have taken, and it may be bonded to more. OiPr is isopropoxo.", "molecules": ["VO(OiPr)₃, triisopropoxooxovanadium", "iPrOH, isopropanol"], "structure_from": "r²SCAN+rVV10 in our DFT code relaxed it, after a search with a learned potential. In that functional the step's energy is +1.17 eV, where a negative one is downhill. That doesn't show that the step occurs, and the product may have lower forms.", "series": ["Core levels after a step on amorphous SiO₂ with 4.1 OH per nm²: first VOL₃ binds at O–H and loses L as HL; and in this step the grafted group loses L as HL to another O–H, changing the ligand L"], "slab": "The slab was cut from a glass that the learned potential PET-MAD-S 1.6 quenched from the melt, and that r²SCAN+rVV10 relaxed to zero stress. Its lower part is held, and the cut bonds there are capped with H or OH. That potential chose which silanols to condense, and annealed the top, and r²SCAN+rVV10 then chose among several forms. Here its cell has 62 O, 29 Si, 17 H, V and 3 C in all, on 1.45 nm², which makes 0.69 of the added species per nm². This is one patch of 1.5 nm² of one glass, whose sites differ from each other and from other patches'. It has strained small rings, and hollows about 5 Å deep. The clean face is metastable, as a rearranged form of a slab of 101 atoms lies about 1.6 eV lower in r²SCAN+rVV10.", "definition": "A binding energy is the energy that takes one electron out of that atom's core shell, with the other electrons relaxed and the nuclei held, as in the main line of an X-ray photoelectron spectrum (XPS). It counts from the clean face's vacuum level, with the substrate's own lines held where they are on the clean face, as spectra are aligned in practice. A measured spectrum counts from the sample's Fermi level, and so lies several eV lower, so it's the distances between the lines here, the substrate's included, that compare with one. A shift is this line less the other, so that a positive one is a higher binding energy. Its initial-state part is the change in the depth of the shell's Kohn–Sham level without a hole, and its final-state part is the rest, which is negative where the hole is better screened. Satellites, multiplets and vibrations are left out.", "method": "Plane-wave PAW DFT in VASP 6.6.1, in r²SCAN, HSE06 and PBEsol, all on that one structure, with a cutoff of 450 eV, real-space projectors, Gaussian smearing of 0.05 eV, the Γ point, and the Coulomb kernel cut off across the vacuum. The PAW files are O, Si_GW, H, V_sv and C. Each energy is the difference of two self-consistent total energies, with and without the hole (ΔSCF). The hole is spherical and has no spin, and the rest of the core is frozen. The runs have no spin. The electron leaves the slab. Our own classical correction turns the thin slab, with a hole in every cell, into a thick solid with one hole. It treats the hole as a charge in a layered dielectric (after Komsa and Pasquarello, Phys. Rev. Lett. 110, 095505, 2013), whose permittivity is the slab's own answer to a field in r²SCAN. With a hole the bands' fillings are held, with few or no empty bands, so VASP's warnings of too few bands and of their order are expected. The energy is minimised until a step gains under 3 meV, or for at most 16 steps (twice, if those still gain over 30), in PBEsol from the ground state's orbitals, and then in each other functional from the last one's. That aims at the state which grows out of the ground state, though where the hole pulls an empty level down, electrons can drift into it. Charges are Bader's, from critic2, and count the hole's own. They're only a rough guide to a shift, since a hole makes its atom's basin swell, and the border between two atoms of one element moves easily. So a species' gain of Bader electrons overstates what the hole draws from the slab, most of all where its atom is bonded to the surface. A bond here is a distance within about 0.4 Å of the sum of two covalent radii.", "scale": "The calculation gives only differences, so each functional is made to match one measured line of each element, which no shift depends on: V 2p3/2 at 512.1 eV from the Fermi level in vanadium (as given by the X-Ray Data Booklet), with HSE06 made to match r²SCAN on VOCl3 gas instead; O 1s at 539.9 eV in H2O gas (as given by Ozaki et al., 2016); C 1s at 290.84 eV in CH4 gas (as given by Wang and Chong, 2025); Si 2p3/2 at 107.1 eV in SiH4 gas (our estimate from the 107.3 eV that Ozaki et al., 2016 give for Si 2p, which we take for the doublet's centre). ", "known_errors": "Our lab check was on OH, water and small molecules on oxides, half of them on TiO₂. r²SCAN missed 14 measured shifts between two lines of one element in one sample by 0.30 eV on average, or 11% of their mean size (HSE06 by 0.31 eV and PBEsol by 0.29 eV), and by 1.1 at most, and had the right sign in 14 of the 14 of 0.2 eV or more. It missed 4 distances between lines of unlike elements by 0.34 eV on average, or 0.16% (HSE06 by 0.26 eV and PBEsol by 0.53 eV), and by 0.5 at most. That met our own marks. It had no case like this one, with such a species on this sort of substrate, so these values' errors may be larger. A transition metal's own line in a compound is less sure: r²SCAN missed 6 measured shifts of Ti, Cr, Fe and Co between gases by 0.45 eV on average, or 18% (HSE06 by 0.30 eV). The scale of V is set in a metallic crystal, and carries over to other materials less well. On such scales r²SCAN's binding energies of gases were off from measurements by -0.1 to +0.1 eV for Sn, -1.2 to -0.3 eV for Ti, -1.1 to -0.3 eV for Cr, +0.3 to +0.4 eV for Fe and +0.2 to +0.9 eV for Co (at most 0.3%), and no other element was tested. A distance between such a line and another element's has that error too, and shifts between like compounds should be surer. On the molecules by which we chose the PAW files, r²SCAN's shifts differed on average from those of all-electron PySCF, whose whole core relaxes, by 0.21 eV for V (5%; 2 molecules; 0.01 eV in the final-state part alone), 0.03 eV for O (2%; 8 molecules; 0.05 eV in the final-state part alone), 0.05 eV for C (1%; 10 molecules; 0.03 eV in the final-state part alone) and 0.18 eV for Si (7%; 6 molecules; 0.11 eV in the final-state part alone). In tests on a few insulators and semiconductors, a line moved by 0.03 eV on average and 0.16 at most with the holes twice as far apart, at the same coverage (21 holes, in PBEsol); by 0.03 eV on average and 0.10 at most with a thicker slab (9 holes, in PBEsol); by 0.01 eV on average and 0.08 at most with a finer k-mesh (15 holes, in PBEsol); by 0.03 eV on average and 0.13 at most with a cutoff of 600 eV and exact projectors (9 holes, in r²SCAN). Between our thin slabs of one compound, the distance of the substrate's own lines from each other varies by up to about 0.4 eV (0.7 in SrTiO₃). No shift of a surface species from a free molecule was checked against measurements, and such a one also has the error of the face's vacuum level. The lines are for this coverage, and include the field of the species in the other cells. In three PBEsol tests outside metals, a quarter of the coverage moved a line by 0.14 to 0.37 eV, or 14 to 27% of the species' change to the vacuum level. A line also depends on its structure: bonds 0.02 Å shorter moved one molecule's Hf 4f by 0.22 eV.", "substrate": {"about": "Its own lines are of a hole on one atom near the clean slab's middle, which is only 5 Å under its outermost atoms, moved by their initial-state shifts to the mean of that element's atoms there.", "binding_energy_eV": {"Si 2p3/2": {"r²SCAN": 108.86, "HSE06": 108.91, "PBEsol": 108.59}, "O 1s": {"r²SCAN": 538.2, "HSE06": 538.17, "PBEsol": 538.16}}, "standard_deviation_of_those_atoms'_levels_in_r²SCAN_eV": {"Si": 0.18, "O": 0.16}, "electronic_permittivity_in_the_slab's_middle_in_r²SCAN": 2.3, "change_of_the_vacuum_level_from_the_clean_face's_in_r²SCAN_eV": -0.29}, "lines": [{"line": "V 2p3/2", "atom": "V1", "which_is": "V in C3H7O2V, bonded to 2 O, and to 2 O of the surface", "atoms_like_it_with_itself": 1, "bond_lengths_ang": {"O": [1.57, 1.75], "surface O": [1.77, 1.82]}, "height_over_the_clean_face's_outermost_heavy_atom_ang": 0.6, "doubt": "Its energy was slow to settle, probably as electrons drifted into a level that the hole pulls down. So every functional's value may include some or all of that transfer, and a measured line may be split, or lie higher. ", "binding_energy_eV": {"r²SCAN": 523.54, "HSE06": 523.79, "PBEsol": 523.01}, "shifts": [{"from": "free VO(OiPr)3's V bonded to 4 O", "eV": {"r²SCAN": 1.22, "HSE06": 1.28, "PBEsol": 1.14}, "initial-state_part_in_r²SCAN_eV": 1.69, "final-state_part_in_r²SCAN_eV": -0.47}], "in_r²SCAN": {"bader_charge_without_and_with_the_hole_e": [2.2, 1.91], "species'_gain_of_bader_electrons_with_the_hole": 0.58, "correction_for_the_hole's_images_already_included_eV": 2.45}}, {"line": "O 1s", "atom": "O2", "which_is": "O in C3H7O2V, bonded to C and V", "atoms_like_it_with_itself": 1, "bond_lengths_ang": {"C": [1.46], "V": [1.75]}, "hydrogen_bonds": ["accepted from O, 2.01 Å from the H"], "height_over_the_clean_face's_outermost_heavy_atom_ang": 1.1, "binding_energy_eV": {"r²SCAN": 537.99, "HSE06": 538.0, "PBEsol": 538.07}, "shifts": [{"from": "the substrate's own line", "eV": {"r²SCAN": -0.21, "HSE06": -0.17, "PBEsol": -0.09}, "initial-state_part_in_r²SCAN_eV": 0.88, "final-state_part_in_r²SCAN_eV": -1.09}, {"from": "free VO(OiPr)3's O bonded to C and V", "eV": {"r²SCAN": 1.17, "HSE06": 1.16, "PBEsol": 1.14}, "initial-state_part_in_r²SCAN_eV": 1.82, "final-state_part_in_r²SCAN_eV": -0.65}], "in_r²SCAN": {"bader_charge_without_and_with_the_hole_e": [-1.04, -0.66], "species'_gain_of_bader_electrons_with_the_hole": 0.31, "correction_for_the_hole's_images_already_included_eV": 2.47}}, {"line": "C 1s", "atom": "C3", "which_is": "C in C3H7O2V, bonded to H, O and 2 C", "atoms_like_it_with_itself": 1, "bond_lengths_ang": {"H": [1.09], "O": [1.46], "C": [1.51, 1.51]}, "height_over_the_clean_face's_outermost_heavy_atom_ang": 2.4, "binding_energy_eV": {"r²SCAN": 292.51, "HSE06": 292.59, "PBEsol": 292.5}, "shifts": [{"from": "free VO(OiPr)3's C bonded to H, O and 2 C", "eV": {"r²SCAN": 0.56, "HSE06": 0.56, "PBEsol": 0.52}, "initial-state_part_in_r²SCAN_eV": 1.02, "final-state_part_in_r²SCAN_eV": -0.46}], "in_r²SCAN": {"bader_charge_without_and_with_the_hole_e": [0.43, -0.57], "species'_gain_of_bader_electrons_with_the_hole": 0.19, "correction_for_the_hole's_images_already_included_eV": 2.59}}, {"line": "O 1s", "atom": "O4", "which_is": "O in C3H7O2V, bonded to V", "atoms_like_it_with_itself": 1, "bond_lengths_ang": {"V": [1.57]}, "height_over_the_clean_face's_outermost_heavy_atom_ang": 1.9, "binding_energy_eV": {"r²SCAN": 537.24, "HSE06": 537.42, "PBEsol": 537.28}, "shifts": [{"from": "the substrate's own line", "eV": {"r²SCAN": -0.96, "HSE06": -0.74, "PBEsol": -0.88}, "initial-state_part_in_r²SCAN_eV": 0.39, "final-state_part_in_r²SCAN_eV": -1.35}, {"from": "free VO(OiPr)3's O bonded to V", "eV": {"r²SCAN": 0.81, "HSE06": 0.89, "PBEsol": 0.72}, "initial-state_part_in_r²SCAN_eV": 1.34, "final-state_part_in_r²SCAN_eV": -0.53}], "in_r²SCAN": {"bader_charge_without_and_with_the_hole_e": [-0.72, -0.46], "species'_gain_of_bader_electrons_with_the_hole": 0.4, "correction_for_the_hole's_images_already_included_eV": 2.46}}, {"line": "C 1s", "atom": "C5", "which_is": "C in C3H7O2V, bonded to 3 H and C", "atoms_like_it_with_itself": 2, "bond_lengths_ang": {"H": [1.09, 1.09, 1.09], "C": [1.51]}, "height_over_the_clean_face's_outermost_heavy_atom_ang": 2.4, "binding_energy_eV": {"r²SCAN": 290.45, "HSE06": 290.47, "PBEsol": 290.43}, "shifts": [{"from": "free VO(OiPr)3's C bonded to 3 H and C", "eV": {"r²SCAN": 0.14, "HSE06": 0.13, "PBEsol": 0.1}, "initial-state_part_in_r²SCAN_eV": 0.61, "final-state_part_in_r²SCAN_eV": -0.47}], "in_r²SCAN": {"bader_charge_without_and_with_the_hole_e": [0.07, -1.09], "species'_gain_of_bader_electrons_with_the_hole": 0.14, "range_of_the_like_atoms'_initial-state_shifts_from_this_one_eV": [0.0, 0.24], "correction_for_the_hole's_images_already_included_eV": 2.59}}, {"line": "O 1s", "atom": "O6", "which_is": "surface O bonded to Si, and to V of the species", "atoms_like_it_with_itself": 2, "bond_lengths_ang": {"Si": [1.64], "species V": [1.82]}, "hydrogen_bonds": ["accepted from O, 1.79 Å from the H"], "height_over_the_clean_face's_outermost_heavy_atom_ang": -0.6, "binding_energy_eV": {"r²SCAN": 537.65, "HSE06": 537.69, "PBEsol": 537.67}, "shifts": [{"from": "the substrate's own line", "eV": {"r²SCAN": -0.56, "HSE06": -0.48, "PBEsol": -0.49}, "initial-state_part_in_r²SCAN_eV": 0.18, "final-state_part_in_r²SCAN_eV": -0.74}], "in_r²SCAN": {"bader_charge_without_and_with_the_hole_e": [-1.36, -0.81], "correction_for_the_hole's_images_already_included_eV": 2.37}}], "agreement_of_the_functionals": {"shifts_whose_sign_they_agree_on": 7, "shifts_whose_sign_they_disagree_on": 0, "other_shifts_within_0.1_eV_of_zero_in_one_or_more": 1, "their_mean_span": "0.10 eV, or 15% of the shifts' mean size"}, "clean_face's_top_atoms'_binding_energies_in_r²SCAN_eV": ["O bonded to H and Si, 0.0 Å deep: 537.80", "O bonded to H and Si, 0.4 Å deep: 538.92", "O bonded to 2 Si, 2.8 Å deep: 538.15"], "structure": {"about": "In Å, with z along the outward normal. The atoms with lines are numbered, and the rest of the species and the slab's nearest atoms follow.", "cell_ang": [[12.048, 0.0, 0.0], [-0.184, 12.041, 0.0], [0.0, 0.0, 25.0]], "atoms": ["V1 0.00 0.00 0.00", "O2 0.23 -1.65 0.51", "C3 0.15 -2.23 1.85", "O4 -0.21 0.87 1.29", "C5 -0.77 -3.43 1.79", "O6 -1.37 0.30 -1.16", "C 1.56 -2.56 2.30", "H 1.53 -2.93 3.33", "H 2.19 -1.67 2.28", "H 2.00 -3.33 1.67", "H -0.28 -1.45 2.49", "H -0.87 -3.85 2.80", "H -1.76 -3.15 1.43", "H -0.35 -4.20 1.14", "Si -1.58 1.67 -2.03", "O 1.39 0.59 -0.93", "H -2.51 -1.02 -0.76", "H 1.22 -3.12 -0.44", "O -2.71 -1.96 -0.61", "O -0.14 2.45 -2.02", "O -2.72 2.56 -1.34", "O -1.90 1.28 -3.59", "O 1.38 -3.92 -0.96", "Si 1.37 1.88 -1.92", "O -1.10 -3.73 -1.90", "O -2.74 -1.97 -3.25", "Si -2.50 -2.89 -1.91", "Si 0.45 -4.04 -2.27", "H -2.81 3.50 -1.54"]}, "run_times": ["the ground state of a slab in VASP, in PBEsol and then r²SCAN and then HSE06, with its answer to a field (112 atoms): 1,131 s on 16 vCPUs (Intel Xeon).", "a core hole of a slab in VASP, in PBEsol and then r²SCAN and then HSE06, 6 runs (112 atoms): 530 to 856 s each on 16 vCPUs (AMD EPYC, Intel Xeon)."]}